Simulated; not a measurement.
{"formula": "TaNb14Al", "space_group": "P4/mmm", "property": "plasma frequency and Fermi velocity", "method": {"name": "r²SCAN", "program": "The DFT code and BoltzTraP2 26.3.1", "known_error": "In our tests on 28 metals, its plasma frequencies missed the measured ones by 13% in the median and were mostly too high, most of all in the magnets Fe and FeSn, at 1.7 and 2.6 times the measured."}, "notes": ["BoltzTraP2 interpolated the bands from 1200 irreducible k-points. The sums over the Fermi surface are at 300 K, without spin–orbit coupling. The plasma frequency is Drude's, unscreened. All electrons are taken to have one mean free path λ, which isn't calculated. Correlations that make electrons heavier are left out."], "structure": {"cell": {"a": 6.593, "c": 6.598}, "sites": [["Ta", "1a", 0, 0, 0], ["Nb", "1b", 0, 0, 0.5], ["Nb", "1d", 0.5, 0.5, 0.5], ["Nb", "2e", 0, 0.5, 0.5], ["Nb", "2f", 0, 0.5, 0], ["Nb", "8r", 0.2479, 0.2479, 0.2528], ["Al", "1c", 0.5, 0.5, 0]], "relaxed_in": "r²SCAN", "starting_structure": "a calculated one from the Alexandria database"}, "values": {"plasma_frequency_eV": 5.67, "rms_fermi_velocity_1e5_m_per_s": 4.32, "resistivity_times_mean_free_path_1e-16_ohm_m2": 6.97, "lowest_plasma_frequency_eV": 5.64, "highest_plasma_frequency_eV": 5.73, "resistivity_times_mean_free_path_along_best_axis_1e-16_ohm_m2": 6.8, "resistivity_times_mean_free_path_along_worst_axis_1e-16_ohm_m2": 7.06}, "ground_state": {"method": "r²SCAN", "program": "dft", "energy_above_hull_meV_per_atom": 25, "magnetic_order": "none"}, "notes_on_the_results": {"notes": ["The plasma frequency is 5.64 eV in the ab plane and 5.73 along c, with a root mean square of 5.67. On their own k-mesh, these sums have 1.18 states per eV and atom at the Fermi level.", "The resistivity times λ is 7.06 × 10⁻¹⁶ Ω m² in the ab plane and 6.80 along c, with a harmonic mean of 6.97."]}, "run_times": {"this_property": ["r²SCAN single point with band energies, 10 runs (16 atoms, 150 k-points): from 9 s (bands at 36 k-points) to 66 s (bands at 320 k-points) on 16 vCPUs, summing to 4.5 min.", "BoltzTraP2, band interpolation and Boltzmann transport, 5 runs (16 atoms, 14 bands): from 3 s (36 irreducible k-points) to 13 s (1,200 irreducible k-points) on 4 vCPUs (Intel Xeon), summing to 31 s.", "Together these used 74 vCPU-minutes."]}}